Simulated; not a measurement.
{"formula": "ScTiSn", "space_group": "P4/nmm", "property": "plasma frequency and Fermi velocity", "method": {"name": "r²SCAN", "program": "The DFT code and BoltzTraP2 26.3.1", "known_error": "In our tests on 28 metals, its plasma frequencies missed the measured ones by 13% in the median and were mostly too high, most of all in the magnets Fe and FeSn, at 1.7 and 2.6 times the measured."}, "notes": ["BoltzTraP2 interpolated the bands from 510 irreducible k-points. The sums over the Fermi surface are at 300 K, without spin–orbit coupling. The plasma frequency is Drude's, unscreened. All electrons are taken to have one mean free path λ, which isn't calculated. Correlations that make electrons heavier are left out.", "These are the figures of the magnetic order that is given, and can change much with that order.", "The remaining notes are on the crystal's structure and ground state.", "r²SCAN can give a metal moments that are too large, or that the real one lacks, and can choose the wrong order."], "structure": {"origin_choice": 2, "cell": {"a": 4.12, "c": 7.644}, "sites": [["Sc", "2c", 0.25, 0.25, 0.3366], ["Ti", "2a", 0.75, 0.25, 0], ["Sn", "2c", 0.25, 0.25, 0.7319]], "relaxed_in": "r²SCAN", "starting_structure": "a calculated one from the Alexandria database"}, "values": {"plasma_frequency_eV": 2.19, "rms_fermi_velocity_1e5_m_per_s": 2.47, "resistivity_times_mean_free_path_1e-16_ohm_m2": 28.6, "lowest_plasma_frequency_eV": 1.21, "highest_plasma_frequency_eV": 2.55, "resistivity_times_mean_free_path_along_best_axis_1e-16_ohm_m2": 21.9, "resistivity_times_mean_free_path_along_worst_axis_1e-16_ohm_m2": 73.3}, "ground_state": {"method": "r²SCAN", "program": "dft", "energy_above_hull_meV_per_atom": 0, "magnetic_order": "antiferromagnetic"}, "notes_on_the_results": {"notes": ["The plasma frequency is 2.55 eV in the ab plane and 1.21 along c, with a root mean square of 2.19. On their own k-mesh, these sums have 0.65 states per eV and atom at the Fermi level.", "The resistivity times λ is 21.9 × 10⁻¹⁶ Ω m² in the ab plane and 73.3 along c, with a harmonic mean of 28.6."]}, "run_times": {"this_property": ["r²SCAN single point with band energies, 7 runs (12 atoms, 432 k-points, spin-polarised): from 24 s (bands at 42 k-points) to 63 s (bands at 320 k-points) on 16 vCPUs (AMD EPYC), summing to 5.5 min.", "BoltzTraP2, band interpolation and Boltzmann transport, 4 runs (12 atoms, 18 bands): from 4 s (42 irreducible k-points) to 7 s (510 irreducible k-points) on 4 vCPUs (AMD EPYC), summing to 20 s.", "Together these used 90 vCPU-minutes."]}}